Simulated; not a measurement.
{"material": "amorphous La₁O₁.₂₉N₀.₁₄ on AlGaAs₂", "family": "amorphous insulators on silicon, germanium and other cubic channels", "design": {"channel": "AlGaAs2", "host": "La", "guest": null, "share": 0.4, "nitrogen": 0.1}, "what": "one periodic stack of amorphous La₁O₁.₂₉N₀.₁₄ and AlGaAs₂(001), with two interfaces", "formula": "Al24Ga24La48As40N8O72", "method": "A stack is periodic, with two abrupt interfaces on AlGaAs₂(001), and has no native oxide, interlayer, hydrogen or fixed charge. Both of the channel's faces end in Al and Ga. The insulator has just enough extra anions to take the electrons of the faces' cut bonds. The channel is an unstrained, ordered cell of eight atoms, and not a random alloy. The insulator was melted and quenched between the faces by the learned potential PET-MAD, with every mass set to 25 u, under restraints that keep the channel whole, its back bonds free of anions, the anions apart and the film unpolarised. Then r²SCAN relaxed it for up to about eight steps at one k-point, with the channel's inner planes held, and lined up the two sides by the potentials at their atoms. The insulator's edges are medians over 6 cells of the glass alone, which PET-MAD quenched and r²SCAN relaxed. They are from PBE0 with 1/ε∞ of exact exchange, in one snapshot of PET-MAD's zero-point and 300 K vibrations. The channel's edges are HSE06's at r²SCAN's lattice, with the valence edge raised as spin–orbit coupling raises r²SCAN's. The code is our DFT code, but for the channel's lattice and spin–orbit shift and the glass's ε∞, which are VASP's.", "check_against_measurements": {"summary": "This method failed its check, against internal photoemission from one group on 12 channels and photoemission from seven groups on silicon. Between channels, a change in the insulator's conduction edge over the channel's valence edge was 0.68 eV off (root mean square), where 0.5 was allowed and predicting no change gives 0.70. A change of insulator was 0.69 eV off for electrons, against 0.64, and 0.87 for holes, against 0.92. Without silica, both were about twice as far off as predicting no change. Against internal photoemission, the conduction edges of insulators other than silica lay 0.5 eV too low on silicon, on average, and 0.5 eV too high on germanium. Barriers for holes were 0.7 eV too high on average, and Al₂O₃'s and HfO₂'s on silicon 0.9 to 2.3 eV too high. Nine of the alloy channels weren't compared, SiGe among them. The channel's gap, which the barrier for electrons subtracts, is unchecked, as are the density, the permittivity and the bonds.", "properties": {}}, "caveats": ["The potential feels no long-range field, and it sets where the ions near the interface end up, and so the interface's dipole. Melting eight pairs again in r²SCAN moved their mean barriers by up to 0.7 eV, and the standard errors leave that out.", "A stack has a gap if r²SCAN gives it over 0.3 eV at its one k-point. The others are averaged in, and the mean is unsound if they are the majority.", "By our own rule, a cell is partly crystallised if its cations' strongest Bragg peak is over half a perfect crystal's. Glassy ones have 0.15 to 0.4 of it, and some lie between.", "The hybrid's gaps of these glasses can miss those of real films by about 2 eV either way. Silica's is 9.9 eV against a measured 8.9 (Afanas'ev and Stesmans, 2000)."], "this_stack": {"electron_barrier_ev": 1.368, "hole_barrier_ev": 0.814, "r2scan_gap_at_one_k_point_ev": 1.746}, "mean_of_all_stacks": {"electron_barrier_ev": 1.019, "hole_barrier_ev": 1.164, "percent_with_a_gap": 100.0}, "partly_crystallised": false, "strongest_bragg_peak_of_the_cations": 0.29, "mean_atom_of_the_channel_faces": {"bonds_to_insulator_anions": 1.938, "bonds_to_insulator_cations": 0.0, "bonds_along_the_face": 0.0, "share_with_under_four_bonds": 0.062}, "largest_force_left_ev_angstrom": 0.057, "quench_ps": 14.1, "structure_from_learned_potential": {"lattice_angstrom": [[11.347, 0.0, 0.0], [0.0, 11.347, 0.0], [0.0, 0.0, 34.253]], "sites_fractional": [["Al", 0.0151, 0.0165, 0.4112], ["Ga", 0.231, 0.2228, 0.4078], ["Al", 0.9659, 0.4609, 0.4145], ["Ga", 0.2684, 0.7704, 0.4128], ["Al", 0.4843, 0.9592, 0.4242], ["Ga", 0.7461, 0.266, 0.4188], ["Al", 0.5364, 0.5168, 0.4193], ["Ga", 0.7129, 0.7077, 0.4], ["As", 0.1216, 0.3741, 0.3716], ["As", 0.3916, 0.1172, 0.3771], ["As", 0.1239, 0.8726, 0.372], ["As", 0.3822, 0.6223, 0.3752], ["As", 0.6233, 0.3766, 0.3732], ["As", 0.8646, 0.1264, 0.3753], ["As", 0.6199, 0.8773, 0.3726], ["As", 0.8823, 0.6172, 0.372], ["Al", 0.9939, 0.2451, 0.3313], ["Ga", 0.2543, 0.0001, 0.3325], ["Al", 0.0015, 0.7495, 0.3307], ["Ga", 0.2523, 0.5035, 0.3311], ["Al", 0.5006, 0.2493, 0.3324], ["Ga", 0.75, 0.002, 0.3311], ["Al", 0.4973, 0.7487, 0.3305], ["Ga", 0.7484, 0.4963, 0.3305], ["As", 0.1246, 0.125, 0.2899], ["As", 0.3754, 0.375, 0.2899], ["As", 0.1246, 0.625, 0.2899], ["As", 0.3754, 0.875, 0.2899], ["As", 0.6246, 0.125, 0.2899], ["As", 0.8754, 0.375, 0.2899], ["As", 0.6246, 0.625, 0.2899], ["As", 0.8754, 0.875, 0.2899], ["Al", 0.0, 0.0, 0.2485], ["Ga", 0.25, 0.25, 0.2485], ["Al", 0.0, 0.5, 0.2485], ["Ga", 0.25, 0.75, 0.2485], ["Al", 0.5, 0.0, 0.2485], ["Ga", 0.75, 0.25, 0.2485], ["Al", 0.5, 0.5, 0.2485], ["Ga", 0.75, 0.75, 0.2485], ["As", 0.1246, 0.375, 0.207], ["As", 0.3754, 0.125, 0.207], ["As", 0.1246, 0.875, 0.207], ["As", 0.3754, 0.625, 0.207], ["As", 0.6246, 0.375, 0.207], ["As", 0.8754, 0.125, 0.207], ["As", 0.6246, 0.875, 0.207], ["As", 0.8754, 0.625, 0.207], ["Al", 0.0, 0.25, 0.1656], ["Ga", 0.25, 0.0, 0.1656], ["Al", 0.0, 0.75, 0.1656], ["Ga", 0.25, 0.5, 0.1656], ["Al", 0.5, 0.25, 0.1656], ["Ga", 0.75, 0.0, 0.1656], ["Al", 0.5, 0.75, 0.1656], ["Ga", 0.75, 0.5, 0.1656], ["As", 0.1246, 0.125, 0.1242], ["As", 0.3754, 0.375, 0.1242], ["As", 0.1246, 0.625, 0.1242], ["As", 0.3754, 0.875, 0.1242], ["As", 0.6246, 0.125, 0.1242], ["As", 0.8754, 0.375, 0.1242], ["As", 0.6246, 0.625, 0.1242], ["As", 0.8754, 0.875, 0.1242], ["Al", 0.9986, 0.0031, 0.0821], ["Ga", 0.2514, 0.2488, 0.0816], ["Al", 0.9967, 0.503, 0.0816], ["Ga", 0.2498, 0.7497, 0.0826], ["Al", 0.4971, 0.0038, 0.0827], ["Ga", 0.7487, 0.2539, 0.0826], ["Al", 0.5024, 0.498, 0.0816], ["Ga", 0.7504, 0.7501, 0.082], ["As", 0.1194, 0.3726, 0.0396], ["As", 0.3846, 0.1329, 0.0376], ["As", 0.1244, 0.8775, 0.0403], ["As", 0.3781, 0.6243, 0.0399], ["As", 0.6277, 0.376, 0.0381], ["As", 0.8785, 0.1357, 0.0393], ["As", 0.6212, 0.8777, 0.0414], ["As", 0.8719, 0.6281, 0.0374], ["Al", 0.969, 0.288, 0.9938], ["Ga", 0.2757, 0.9808, 0.0012], ["Al", 0.0222, 0.7316, 0.9977], ["Ga", 0.229, 0.5175, 0.0021], ["Al", 0.5358, 0.2372, 0.9918], ["Ga", 0.7236, 0.0306, 0.0043], ["Al", 0.478, 0.7741, 0.9996], ["Ga", 0.7656, 0.4825, 0.9947], ["O", 0.0086, 0.4753, 0.8808], ["La", 0.7781, 0.4956, 0.8851], ["O", 0.7655, 0.4784, 0.6241], ["La", 0.9309, 0.9663, 0.6638], ["La", 0.5018, 0.5329, 0.8201], ["La", 0.4416, 0.2153, 0.6323], ["La", 0.622, 0.9458, 0.6624], ["O", 0.2071, 0.2364, 0.8914], ["O", 0.5652, 0.483, 0.8803], ["O", 0.4518, 0.3373, 0.5436], ["La", 0.9931, 0.2568, 0.886], ["O", 0.5942, 0.7327, 0.6541], ["O", 0.6839, 0.497, 0.7029], ["O", 0.0884, 0.2886, 0.8196], ["O", 0.8161, 0.8412, 0.7033], ["La", 0.1235, 0.7323, 0.6256], ["La", 0.2199, 0.0598, 0.5755], ["La", 0.1099, 0.4913, 0.8208], ["N", 0.9282, 0.0501, 0.8954], ["O", 0.0405, 0.2179, 0.9554], ["La", 0.7865, 0.8042, 0.5648], ["N", 0.6592, 0.2248, 0.6041], ["O", 0.2179, 0.0366, 0.9542], ["La", 0.7739, 0.9907, 0.4697], ["O", 0.1632, 0.8881, 0.5358], ["O", 0.9308, 0.2668, 0.6323], ["O", 0.302, 0.8034, 0.6483], ["O", 0.3361, 0.9345, 0.8501], ["O", 0.9752, 0.9572, 0.4557], ["O", 0.4517, 0.453, 0.4559], ["La", 0.8201, 0.5792, 0.4877], ["O", 0.7959, 0.9647, 0.9607], ["O", 0.0835, 0.0322, 0.8115], ["La", 0.0065, 0.003, 0.9561], ["La", 0.5511, 0.0274, 0.552], ["O", 0.032, 0.5171, 0.4563], ["O", 0.265, 0.4689, 0.9508], ["O", 0.2482, 0.253, 0.6066], ["O", 0.1047, 0.0236, 0.6275], ["O", 0.1194, 0.1198, 0.4261], ["La", 0.9842, 0.8982, 0.8488], ["La", 0.2416, 0.9426, 0.698], ["La", 0.4423, 0.7339, 0.604], ["O", 0.0755, 0.8112, 0.6875], ["La", 0.1305, 0.6902, 0.5194], ["N", 0.5719, 0.8251, 0.556], ["O", 0.9135, 0.582, 0.7235], ["O", 0.108, 0.7257, 0.8543], ["La", 0.9415, 0.4825, 0.596], ["La", 0.8386, 0.1573, 0.5802], ["La", 0.1978, 0.0051, 0.4819], ["O", 0.3327, 0.4694, 0.714], ["O", 0.7229, 0.5581, 0.8173], ["O", 0.2978, 0.5381, 0.8258], ["O", 0.7887, 0.9536, 0.6123], ["La", 0.7863, 0.6538, 0.6705], ["N", 0.6419, 0.6222, 0.438], ["N", 0.8061, 0.2409, 0.7674], ["O", 0.3867, 0.1555, 0.79], ["La", 0.7246, 0.0752, 0.9059], ["La", 0.2569, 0.2493, 0.953], ["O", 0.6667, 0.5804, 0.5284], ["O", 0.0568, 0.0723, 0.7088], ["La", 0.7716, 0.4569, 0.7603], ["O", 0.1258, 0.6302, 0.769], ["O", 0.1146, 0.5244, 0.6371], ["O", 0.9813, 0.7874, 0.952], ["La", 0.6949, 0.7899, 0.8347], ["O", 0.9422, 0.6328, 0.539], ["La", 0.1189, 0.2238, 0.6634], ["La", 0.474, 0.522, 0.9372], ["La", 0.4579, 0.2562, 0.4844], ["La", 0.9756, 0.764, 0.7484], ["O", 0.2632, 0.2816, 0.4577], ["O", 0.5292, 0.3129, 0.6829], ["O", 0.8723, 0.3831, 0.972], ["O", 0.7589, 0.0215, 0.5334], ["O", 0.1261, 0.6295, 0.9839], ["O", 0.8046, 0.7039, 0.885], ["La", 0.4016, 0.285, 0.7377], ["La", 0.2455, 0.1213, 0.8382], ["O", 0.7791, 0.2729, 0.8739], ["La", 0.1393, 0.6237, 0.9145], ["O", 0.3506, 0.8942, 0.4354], ["O", 0.5675, 0.9453, 0.4667], ["O", 0.6313, 0.8868, 0.8977], ["O", 0.3804, 0.8753, 0.98], ["La", 0.7585, 0.0084, 0.7538], ["O", 0.3154, 0.1569, 0.6865], ["O", 0.3365, 0.681, 0.9028], ["O", 0.8666, 0.3647, 0.4376], ["O", 0.2535, 0.6575, 0.5732], ["O", 0.1855, 0.4638, 0.5161], ["O", 0.5576, 0.3802, 0.7769], ["O", 0.7043, 0.5471, 0.9491], ["O", 0.4586, 0.0183, 0.613], ["La", 0.6594, 0.233, 0.8173], ["O", 0.7632, 0.7864, 0.4927], ["O", 0.9119, 0.7048, 0.6177], ["O", 0.4601, 0.3106, 0.9557], ["N", 0.8578, 0.8557, 0.7962], ["O", 0.2865, 0.8734, 0.7574], ["O", 0.0925, 0.3342, 0.7234], ["O", 0.5372, 0.7212, 0.956], ["La", 0.4959, 0.5291, 0.679], ["O", 0.4957, 0.7445, 0.8131], ["La", 0.2488, 0.4917, 0.4503], ["La", 0.2893, 0.4454, 0.5775], ["La", 0.618, 0.4294, 0.5742], ["La", 0.0413, 0.3132, 0.4985], ["O", 0.6314, 0.1309, 0.9734], ["La", 0.273, 0.7513, 0.8152], ["La", 0.1343, 0.5232, 0.7099], ["O", 0.2338, 0.6963, 0.4598], ["O", 0.3714, 0.08, 0.517], ["La", 0.7462, 0.7641, 0.9446], ["O", 0.5693, 0.9683, 0.7265], ["O", 0.1046, 0.1443, 0.5257], ["O", 0.8994, 0.3475, 0.5436], ["La", 0.7417, 0.2896, 0.6676], ["La", 0.4212, 0.8576, 0.91], ["N", 0.6479, 0.0293, 0.8133], ["La", 0.5584, 0.7406, 0.4941], ["La", 0.4657, 0.959, 0.7863], ["O", 0.6655, 0.1944, 0.4585], ["N", 0.4589, 0.5123, 0.6113], ["La", 0.0111, 0.1876, 0.7665], ["O", 0.7645, 0.0869, 0.6845]]}, "structure_after_r2scan": {"lattice_angstrom": [[11.347, 0.0, 0.0], [0.0, 11.347, 0.0], [0.0, 0.0, 34.253]], "sites_fractional": [["Al", 0.0158, 0.0187, 0.4114], ["Ga", 0.2322, 0.2247, 0.4085], ["Al", 0.9681, 0.4562, 0.4138], ["Ga", 0.2684, 0.7729, 0.4133], ["Al", 0.4847, 0.9583, 0.4254], ["Ga", 0.7461, 0.2647, 0.4191], ["Al", 0.5365, 0.5192, 0.4192], ["Ga", 0.7159, 0.7096, 0.4], ["As", 0.1232, 0.3728, 0.3708], ["As", 0.3913, 0.1171, 0.3774], ["As", 0.1239, 0.8735, 0.3721], ["As", 0.382, 0.6247, 0.375], ["As", 0.6227, 0.3763, 0.3736], ["As", 0.8649, 0.1269, 0.3749], ["As", 0.6203, 0.8785, 0.3729], ["As", 0.8843, 0.6166, 0.3721], ["Al", 0.9943, 0.2448, 0.3313], ["Ga", 0.2548, 0.0005, 0.333], ["Al", 0.002, 0.7497, 0.3309], ["Ga", 0.2528, 0.5041, 0.3313], ["Al", 0.5001, 0.2491, 0.3328], ["Ga", 0.7501, 0.0018, 0.3312], ["Al", 0.4981, 0.7494, 0.3307], ["Ga", 0.7483, 0.4964, 0.331], ["As", 0.1246, 0.125, 0.2899], ["As", 0.3754, 0.375, 0.2899], ["As", 0.1246, 0.625, 0.2899], ["As", 0.3754, 0.875, 0.2899], ["As", 0.6246, 0.125, 0.2899], ["As", 0.8754, 0.375, 0.2899], ["As", 0.6246, 0.625, 0.2899], ["As", 0.8754, 0.875, 0.2899], ["Al", 0.0, 0.0, 0.2485], ["Ga", 0.25, 0.25, 0.2485], ["Al", 0.0, 0.5, 0.2485], ["Ga", 0.25, 0.75, 0.2485], ["Al", 0.5, 0.0, 0.2485], ["Ga", 0.75, 0.25, 0.2485], ["Al", 0.5, 0.5, 0.2485], ["Ga", 0.75, 0.75, 0.2485], ["As", 0.1246, 0.375, 0.207], ["As", 0.3754, 0.125, 0.207], ["As", 0.1246, 0.875, 0.207], ["As", 0.3754, 0.625, 0.207], ["As", 0.6246, 0.375, 0.207], ["As", 0.8754, 0.125, 0.207], ["As", 0.6246, 0.875, 0.207], ["As", 0.8754, 0.625, 0.207], ["Al", 0.0, 0.25, 0.1656], ["Ga", 0.25, 0.0, 0.1656], ["Al", 0.0, 0.75, 0.1656], ["Ga", 0.25, 0.5, 0.1656], ["Al", 0.5, 0.25, 0.1656], ["Ga", 0.75, 0.0, 0.1656], ["Al", 0.5, 0.75, 0.1656], ["Ga", 0.75, 0.5, 0.1656], ["As", 0.1246, 0.125, 0.1242], ["As", 0.3754, 0.375, 0.1242], ["As", 0.1246, 0.625, 0.1242], ["As", 0.3754, 0.875, 0.1242], ["As", 0.6246, 0.125, 0.1242], ["As", 0.8754, 0.375, 0.1242], ["As", 0.6246, 0.625, 0.1242], ["As", 0.8754, 0.875, 0.1242], ["Al", 0.9975, 0.0036, 0.0821], ["Ga", 0.2508, 0.249, 0.082], ["Al", 0.9962, 0.5029, 0.0816], ["Ga", 0.249, 0.7496, 0.083], ["Al", 0.4971, 0.0034, 0.0829], ["Ga", 0.7486, 0.2538, 0.0828], ["Al", 0.5011, 0.4986, 0.082], ["Ga", 0.7494, 0.7514, 0.0826], ["As", 0.1177, 0.3695, 0.0409], ["As", 0.3823, 0.1322, 0.0395], ["As", 0.1226, 0.876, 0.0419], ["As", 0.3755, 0.6238, 0.0411], ["As", 0.6245, 0.3746, 0.0399], ["As", 0.8765, 0.1347, 0.0401], ["As", 0.6208, 0.8771, 0.0426], ["As", 0.87, 0.6295, 0.0392], ["Al", 0.9672, 0.2862, 0.9947], ["Ga", 0.2731, 0.9802, 0.0032], ["Al", 0.021, 0.731, 0.9994], ["Ga", 0.2257, 0.5154, 0.0033], ["Al", 0.5305, 0.2353, 0.994], ["Ga", 0.7205, 0.0305, 0.0044], ["Al", 0.4755, 0.7746, 0.0014], ["Ga", 0.7612, 0.4841, 0.9976], ["O", 0.0041, 0.4688, 0.8818], ["La", 0.7744, 0.4881, 0.8884], ["O", 0.7883, 0.475, 0.6233], ["La", 0.9392, 0.9842, 0.6643], ["La", 0.4937, 0.5324, 0.8232], ["La", 0.4519, 0.2147, 0.6311], ["La", 0.6421, 0.9352, 0.6719], ["O", 0.2061, 0.2237, 0.8913], ["O", 0.5591, 0.4711, 0.8824], ["O", 0.4582, 0.3374, 0.5467], ["La", 0.993, 0.2506, 0.8823], ["O", 0.6055, 0.728, 0.6573], ["O", 0.694, 0.4929, 0.7008], ["O", 0.0965, 0.2973, 0.8182], ["O", 0.815, 0.845, 0.7012], ["La", 0.1336, 0.755, 0.6269], ["La", 0.2271, 0.0607, 0.5774], ["La", 0.1006, 0.5018, 0.8199], ["N", 0.9246, 0.0442, 0.895], ["O", 0.0341, 0.2192, 0.9551], ["La", 0.7957, 0.8148, 0.5648], ["N", 0.6646, 0.2288, 0.607], ["O", 0.2114, 0.0371, 0.9576], ["La", 0.7739, 0.9853, 0.4689], ["O", 0.1741, 0.8933, 0.5359], ["O", 0.9369, 0.2052, 0.6386], ["O", 0.3165, 0.7951, 0.6548], ["O", 0.3306, 0.9387, 0.8533], ["O", 0.9742, 0.9585, 0.4553], ["O", 0.4536, 0.4585, 0.4567], ["La", 0.8283, 0.5812, 0.4854], ["O", 0.7922, 0.9637, 0.9617], ["O", 0.0756, 0.0441, 0.812], ["La", 0.0013, 0.0017, 0.9556], ["La", 0.548, 0.0188, 0.5482], ["O", 0.0354, 0.5122, 0.4553], ["O", 0.2593, 0.4647, 0.9527], ["O", 0.2535, 0.2582, 0.6091], ["O", 0.1263, 0.9841, 0.629], ["O", 0.1179, 0.1239, 0.4263], ["La", 0.9899, 0.899, 0.8487], ["La", 0.2494, 0.9455, 0.6998], ["La", 0.4515, 0.7362, 0.6071], ["O", 0.0824, 0.8082, 0.6902], ["La", 0.143, 0.6974, 0.5212], ["N", 0.5798, 0.8202, 0.5572], ["O", 0.9137, 0.5865, 0.7265], ["O", 0.1081, 0.7211, 0.8563], ["La", 0.9557, 0.5067, 0.5914], ["La", 0.8393, 0.1594, 0.5793], ["La", 0.202, 0.0114, 0.4819], ["O", 0.3336, 0.4666, 0.714], ["O", 0.7165, 0.5584, 0.8214], ["O", 0.2892, 0.5418, 0.8268], ["O", 0.7979, 0.9601, 0.614], ["La", 0.7988, 0.6485, 0.6695], ["N", 0.6449, 0.6212, 0.437], ["N", 0.8061, 0.2532, 0.7736], ["O", 0.4123, 0.1673, 0.7952], ["La", 0.7223, 0.0694, 0.9024], ["La", 0.2514, 0.2467, 0.9528], ["O", 0.6754, 0.5682, 0.5262], ["O", 0.07, 0.0789, 0.7103], ["La", 0.7653, 0.4622, 0.7619], ["O", 0.1305, 0.6461, 0.7694], ["O", 0.1162, 0.5254, 0.6375], ["O", 0.9773, 0.7869, 0.9545], ["La", 0.7001, 0.7754, 0.837], ["O", 0.9491, 0.6442, 0.5361], ["La", 0.1302, 0.2326, 0.6659], ["La", 0.47, 0.52, 0.939], ["La", 0.4608, 0.2629, 0.4861], ["La", 0.9721, 0.7693, 0.748], ["O", 0.2657, 0.2847, 0.458], ["O", 0.5358, 0.3091, 0.6843], ["O", 0.872, 0.3882, 0.9772], ["O", 0.764, 0.017, 0.5334], ["O", 0.1237, 0.6284, 0.9862], ["O", 0.8055, 0.6954, 0.8881], ["La", 0.4085, 0.2847, 0.7376], ["La", 0.2479, 0.1263, 0.8356], ["O", 0.7769, 0.2714, 0.877], ["La", 0.1359, 0.6168, 0.9151], ["O", 0.3477, 0.8992, 0.4345], ["O", 0.5661, 0.9383, 0.4679], ["O", 0.628, 0.8769, 0.8988], ["O", 0.3798, 0.8774, 0.9822], ["La", 0.7669, 0.0187, 0.7621], ["O", 0.323, 0.1529, 0.6879], ["O", 0.3363, 0.6732, 0.9066], ["O", 0.866, 0.3644, 0.4373], ["O", 0.2634, 0.6647, 0.5758], ["O", 0.1908, 0.4707, 0.5179], ["O", 0.5566, 0.3961, 0.7756], ["O", 0.6988, 0.5437, 0.952], ["O", 0.4305, 0.0255, 0.6031], ["La", 0.6488, 0.2435, 0.8204], ["O", 0.7649, 0.7843, 0.4915], ["O", 0.9207, 0.71, 0.6157], ["O", 0.4532, 0.3105, 0.959], ["N", 0.8577, 0.8523, 0.7991], ["O", 0.2971, 0.8916, 0.762], ["O", 0.0903, 0.345, 0.7225], ["O", 0.5355, 0.7183, 0.9591], ["La", 0.5029, 0.5284, 0.6813], ["O", 0.4914, 0.7437, 0.8181], ["La", 0.25, 0.4951, 0.4506], ["La", 0.2958, 0.4511, 0.5803], ["La", 0.6274, 0.4319, 0.576], ["La", 0.0489, 0.3151, 0.4996], ["O", 0.6253, 0.1299, 0.9756], ["La", 0.271, 0.7549, 0.8142], ["La", 0.1408, 0.5352, 0.7088], ["O", 0.2378, 0.7, 0.4607], ["O", 0.3744, 0.0846, 0.5131], ["La", 0.7439, 0.7624, 0.946], ["O", 0.5853, 0.9623, 0.7358], ["O", 0.1093, 0.1466, 0.5258], ["O", 0.9104, 0.3502, 0.5453], ["La", 0.7486, 0.2866, 0.6691], ["La", 0.4202, 0.851, 0.9104], ["N", 0.656, 0.0422, 0.8217], ["La", 0.5646, 0.7291, 0.4957], ["La", 0.4757, 0.9633, 0.7931], ["O", 0.6653, 0.1919, 0.4585], ["N", 0.4692, 0.514, 0.6136], ["La", 0.0113, 0.2001, 0.766], ["O", 0.7656, 0.0886, 0.6924]]}, "definitions": "The barrier for holes is the channel's valence edge less the insulator's, and that for electrons is the insulator's conduction edge less the channel's. By our own rule, the glass's valence edge passes over one filled level for every 20 anions, which in oxides usually puts it 0.2 to 0.7 eV under the highest, and with nitrogen can put it further. Its conduction edge passes over up to as many empty levels that are spread over fewer than ten atoms.", "run_times": ["r²SCAN and HSE06 on the channel's crystal in our DFT code (8 atoms): 41 s on 16 vCPUs (AMD EPYC).", "melt, quench and vibrations of the glass with PET-MAD, 6 runs (90 atoms): 1,530 to 3,086 s each on 4 vCPUs (AMD EPYC).", "r²SCAN relaxation of the glass in our DFT code, 6 runs (90 atoms): 169 to 448 s each on 16 vCPUs (AMD EPYC, Intel Xeon).", "levels of the glass in our DFT code, once with HSE06 and twice with dielectric-dependent PBE0, 6 runs (90 atoms): 265 to 980 s each on 16 vCPUs (AMD EPYC, Intel Xeon).", "melt and quench of the insulator on the channel with PET-MAD, 10 runs (216 atoms): 424 to 1,223 s each on 16 vCPUs (AMD EPYC, Intel Xeon).", "r²SCAN relaxation of the stack in our DFT code, 10 runs (216 atoms): 259 to 570 s each on 16 vCPUs (AMD EPYC, Intel Xeon)."]}